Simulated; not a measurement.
{"subject": "A step of wet etching: the Si–N bond of Si(NHSiH₃)(NH₂)₂–NHSiH₃, attacked in water by HF with H₃PO₄, with 3 further water molecules", "context": "The cluster is a free molecule that stands for one site of silicon nitride, with no lattice to hold it. The etchant is met in hot phosphoric acid with a fluoride. Clusters and etchants are crossed systematically, so this needn't be a workable etch, and one step's rate isn't a film's etch rate.", "cluster_smiles": "N[Si:1](N)(N[SiH3])[NH:2][SiH3]", "etchant_smiles": "[FH:3].OP(O)(O)=O", "numbered_atoms": "1 is the centre, 2 leaves it, and 3 or an atom like it attacks. Protons on N, O, S and halogens are free to move, so the names are of the starting forms.", "total_charge": 0, "method": {"search": "A learned potential (OrbMol-v2), with a correction for the solvent that we fitted to DFT, searched at random for the complexes, intermediates and saddles, with protons passing directly or by way of the other molecules. It kept only paths on which the named etchant breaks the named bond, though a water may bind the centre too, and which leave the cluster's other bonds whole. So an attack by another of the molecules, on another bond or on a capping group may be faster. Most of that search ran on a quicker network that we taught to copy the potential, which then refined the lowest. All structures are closed shells, so no path by way of radicals, or of the solid's own electrons and holes, was searched.", "structures_and_vibrations": "B3LYP-D4 in PySCF, in a C-PCM continuum of water with SMD's radii (but at least 2 Å for metals), then converged the lowest candidates, followed each saddle downhill to both its ends by relaxations in short steps, and gave the vibrations, by differences of its forces. Its basis is def2-SVP on H to F, and def2-TZVP on heavier atoms without the main groups' f functions, with diffuse functions on N, chalcogens and halogens. Every structure, vibration and energy here is from DFT or beyond. ", "energies": "Final energies are single points by PySCF, in the def2-TZVPD basis with density fitting, in SMD's continuum of water at 25 °C, with SMD18's radii for Br and I and at least 2 Å for each metal. Elements past Kr have def2's scalar-relativistic core potentials, and there is no other relativity, no spin–orbit coupling and no counterpoise correction. The second continuum is C-PCM, with 1.2 times the van der Waals radii (1.32 Å for H, and at least 2.4 Å for metals) and no surface tensions. The values in a vacuum are on the same structures. There most ions with two or more negative charges don't bind their last electrons, which only the basis holds in. CCSD(T) is a composite estimate of its basis limit in a vacuum, with ωB97M-V's solvation energy added: Hartree–Fock in quadruple zeta, MP2's correlation extrapolated from triple and quadruple zeta (both by PySCF), and Psi4's DLPNO-CCSD(T) less its local MP2 in triple zeta, with its normal cut-offs, but for a tight one on pairs and looser ones on triples. The bases are jun-cc-pV(n+d)Z for H, B to F and Al to Cl, cc-pwCVnZ for the d block, and aug-cc-pwCVnZ less its highest diffuse shell for the heavier p block, with core potentials from Cu on. The d block's outer cores and the heavier p block's d shells are correlated, and other cores are frozen. On 14 small reactions of ours, the local approximation was 0.014 eV (0.6% of their mean size) from canonical CCSD(T) on average, and at most 0.04 eV (3%), and bound every complex a little too weakly.", "charges_and_bond_orders": "Charges, Wiberg's bond orders (both in intrinsic atomic orbitals) and frontier levels are ωB97M-V's in SMD. Atoms are numbered by their lines in that point's own structure, and angles are in degrees.", "free_energies": "A free energy adds to each method's energy the zero-point and thermal terms of a rigid rotor and harmonic oscillator, with Grimme's free-rotor entropy for soft modes, at 1 mol/L. Each state is the lowest arrangement that was found for it, with no symmetry number or entropy of conformers, so values are for one bond. Changes of conformer and of hydrogen bonds, the moves of protons away from an intermediate's centre or within the reactants' and products' complexes, and a metal's uptake of water are all taken to be fast.", "barriers_and_rates": "The barrier is the largest rise in free energy along the path, from the separate reactants, their complex, or any intermediate that is reached before that rise's top. B3LYP-D4, with estimated thermal terms, judges which minima off the path are so reached. But where such a minimum seemed deep enough to raise the barrier, and its way in lay within about 30 kJ/mol of that top, ωB97M-V at 25 °C settles it for all methods. Every method's barrier is along the path that is lowest by ωB97M-V, which needn't be its own lowest. Rates are Eyring's, with no tunnelling or recrossing. The continuum is that of pure water at 25 °C at every temperature, which is a rough stand-in for a hot or concentrated bath, and its own entropy is counted in the energy. Bringing molecules together costs a gas's entropy here, so a barrier from the separate reactants probably grows too fast with temperature, by roughly 15 kJ/mol in 100 K, and these rates give no reliable activation energy."}, "known_errors": "These calculations missed their check against measurements, in every method. On 31 measured rates of molecules in water, ωB97M-V's barriers are 13 kJ/mol (17%) off on average, which is over a hundredfold in rate. It orders 49 of 53 clearly different pairs of molecules' rates rightly, but its differences are about as far off as the measured ones are large. Against 19 etch rates of Si, Ge and their compounds, each taken as one site's barrier, it's 27 kJ/mol (30%) off, and orders only 16 of 21 clear pairs rightly, so it doesn't predict selectivities. Its 22 activation energies are 30 kJ/mol (51%) too low on average. No molecule tested an oxidation, fluoride's attack on Si, or any bond of Si or Ge but Si–O, and nothing tested HfO₂, ZrO₂, a low-k film or any III–V compound but AlN. For Si–N bonds, ωB97M-V's barriers are 38 kJ/mol (40%) too low on average against six etch rates of silicon nitride, and they wrongly make it faster than silica in dilute HF. In our own tests, three new searches in place of the one, with an earlier and less thorough way of following them up, moved 102 barriers by 4 kJ/mol (6%) on average, 13 of them by over 10, and by at most 26. Converging and vibrating the structures again in a triple-zeta basis on every atom moved 21 smaller cases' barriers by 1.2 kJ/mol (1.4%) on average, and by at most 4. The forces leave out the grid's response. Adding it, on a finer grid, moved 34 structures' free energies by 0.3 kJ/mol on average (0.4% of a typical barrier), and by at most 3.", "separate_reactants": {"about": "The zero of every level is the cluster alone at 1 mol/L, and the etchant together with its waters at 1 mol/L, each in the continuum. That leaves out the coming together of HF and H₃PO₄ from a dilute bath, whose free energy is +3 kJ/mol by ωB97M-V at 1 mol/L, from three waters round each.", "cluster": {"centre": "Si2", "centre's_charge": 1.74, "centre's_neighbours": [{"atoms": "Si2–N6", "group": "NH(Si), which leaves", "length_ang": 1.727, "bond_order": 0.76, "charge": -1.2, "hydrogen_bonds_accepted": 0}, {"atoms": "Si2–N1", "group": "NH₂", "length_ang": 1.717, "bond_order": 0.82, "charge": -1.05, "hydrogen_bonds_accepted": 0, "angle_from_the_leaving_atom": 105}, {"atoms": "Si2–N3", "group": "NH₂", "length_ang": 1.723, "bond_order": 0.78, "charge": -1.05, "hydrogen_bonds_accepted": 0, "angle_from_the_leaving_atom": 103}, {"atoms": "Si2–N4", "group": "NH(Si)", "length_ang": 1.727, "bond_order": 0.76, "charge": -1.2, "hydrogen_bonds_accepted": 0, "angle_from_the_leaving_atom": 118}], "highest_filled_eV": -9.36, "lowest_empty_eV": 0.837}, "etchant_with_its_waters": {"molecules": "H₃PO₄ + HF + 3 H₂O", "highest_filled_eV": -11.449}}, "mechanism": "associative: the centre takes a new group, and the bond breaks afterwards", "lowest_path_found": [{"point": "the reactants' complex", "molecules": "Si₃H₁₄N₄²⁺ + H₂PO₄⁻ + F⁻ + 3 H₂O", "free_energy_at_25_C_kJ_per_mol": {"ωB97M-V": -2.8, "PBE0-D3(BJ)": -16.4, "r²SCAN-D4": -14.2, "LC-ωPBE-D3(BJ)": -12.9, "ωB97M-V in C-PCM": 17.1}, "energy_without_thermal_terms_by_ωB97M-V_kJ_per_mol": -82.9, "centre": "Si2", "centre's_charge": 1.8, "centre's_neighbours": [{"atoms": "Si2–N6", "group": "NH(Si), which leaves", "length_ang": 1.675, "bond_order": 0.91, "charge": -1.19, "hydrogen_bonds_accepted": 0}, {"atoms": "Si2–N1", "group": "NH₃", "length_ang": 1.806, "bond_order": 0.61, "charge": -0.82, "hydrogen_bonds_accepted": 0, "angle_from_the_leaving_atom": 107}, {"atoms": "Si2–N3", "group": "NH₃", "length_ang": 1.807, "bond_order": 0.61, "charge": -0.82, "hydrogen_bonds_accepted": 0, "angle_from_the_leaving_atom": 114}, {"atoms": "Si2–N4", "group": "NH(Si)", "length_ang": 1.683, "bond_order": 0.89, "charge": -1.18, "hydrogen_bonds_accepted": 0, "angle_from_the_leaving_atom": 116}]}, {"point": "saddle 1", "what": "Between the two ends of its descents, Si2–F8 forms.", "unstable_mode_per_cm": "90i", "that_mode_mostly_changes": ["Si2–F8"], "free_energy_at_25_C_kJ_per_mol": {"ωB97M-V": 7.0, "PBE0-D3(BJ)": 5.4, "r²SCAN-D4": 0.4, "LC-ωPBE-D3(BJ)": 1.6, "ωB97M-V in C-PCM": 27.7}, "energy_without_thermal_terms_by_ωB97M-V_kJ_per_mol": -72.4, "centre": "Si2", "centre's_charge": 1.79, "centre's_neighbours": [{"atoms": "Si2–N6", "group": "NH(Si), which leaves", "length_ang": 1.682, "bond_order": 0.9, "charge": -1.16, "hydrogen_bonds_accepted": 0}, {"atoms": "Si2–N1", "group": "NH₃", "length_ang": 1.815, "bond_order": 0.62, "charge": -0.78, "hydrogen_bonds_accepted": 0, "angle_from_the_leaving_atom": 119}, {"atoms": "Si2–N3", "group": "NH₃", "length_ang": 1.821, "bond_order": 0.59, "charge": -0.79, "hydrogen_bonds_accepted": 0, "angle_from_the_leaving_atom": 113}, {"atoms": "Si2–N4", "group": "NH(Si)", "length_ang": 1.705, "bond_order": 0.83, "charge": -1.19, "hydrogen_bonds_accepted": 0, "angle_from_the_leaving_atom": 110}, {"atoms": "Si2–F8", "group": "F", "length_ang": 2.496, "bond_order": 0.1, "charge": -0.67, "hydrogen_bonds_accepted": 2, "angle_from_the_leaving_atom": 76}]}, {"point": "intermediate 1", "what": "an adduct", "molecules": "Si₃H₁₄N₄F⁺ + H₂PO₄⁻ + 3 H₂O", "free_energy_at_25_C_kJ_per_mol": {"ωB97M-V": -74.8, "PBE0-D3(BJ)": -77.7, "r²SCAN-D4": -81.2, "LC-ωPBE-D3(BJ)": -79.0, "ωB97M-V in C-PCM": -61.8}, "energy_without_thermal_terms_by_ωB97M-V_kJ_per_mol": -167.7, "centre": "Si2", "centre's_charge": 1.78, "centre's_neighbours": [{"atoms": "Si2–N6", "group": "NH(Si), which leaves", "length_ang": 1.743, "bond_order": 0.76, "charge": -1.16, "hydrogen_bonds_accepted": 1}, {"atoms": "Si2–N1", "group": "NH₃", "length_ang": 1.956, "bond_order": 0.47, "charge": -0.78, "hydrogen_bonds_accepted": 0, "angle_from_the_leaving_atom": 90}, {"atoms": "Si2–N3", "group": "NH₃", "length_ang": 1.862, "bond_order": 0.54, "charge": -0.79, "hydrogen_bonds_accepted": 0, "angle_from_the_leaving_atom": 117}, {"atoms": "Si2–N4", "group": "NH(Si)", "length_ang": 1.715, "bond_order": 0.82, "charge": -1.17, "hydrogen_bonds_accepted": 0, "angle_from_the_leaving_atom": 128}, {"atoms": "Si2–F8", "group": "F", "length_ang": 1.716, "bond_order": 0.47, "charge": -0.62, "hydrogen_bonds_accepted": 0, "angle_from_the_leaving_atom": 91}]}, {"point": "saddle 2", "what": "Between the two ends of its descents, Si2–O15 forms.", "unstable_mode_per_cm": "72i", "that_mode_mostly_changes": ["Si2–O15"], "free_energy_at_25_C_kJ_per_mol": {"ωB97M-V": -44.3, "PBE0-D3(BJ)": -35.0, "r²SCAN-D4": -42.3, "LC-ωPBE-D3(BJ)": -45.0, "ωB97M-V in C-PCM": -28.1}, "energy_without_thermal_terms_by_ωB97M-V_kJ_per_mol": -128.4, "centre": "Si2", "centre's_charge": 1.78, "centre's_neighbours": [{"atoms": "Si2–N6", "group": "NH(Si), which leaves", "length_ang": 1.753, "bond_order": 0.73, "charge": -1.17, "hydrogen_bonds_accepted": 0}, {"atoms": "Si2–N1", "group": "NH₃", "length_ang": 1.927, "bond_order": 0.49, "charge": -0.75, "hydrogen_bonds_accepted": 0, "angle_from_the_leaving_atom": 91}, {"atoms": "Si2–N3", "group": "NH₃", "length_ang": 1.947, "bond_order": 0.46, "charge": -0.75, "hydrogen_bonds_accepted": 0, "angle_from_the_leaving_atom": 92}, {"atoms": "Si2–N4", "group": "NH(Si)", "length_ang": 1.737, "bond_order": 0.72, "charge": -1.2, "hydrogen_bonds_accepted": 0, "angle_from_the_leaving_atom": 103}, {"atoms": "Si2–F8", "group": "F", "length_ang": 1.679, "bond_order": 0.54, "charge": -0.62, "hydrogen_bonds_accepted": 0, "angle_from_the_leaving_atom": 157}, {"atoms": "Si2–O15", "group": "OH₂", "length_ang": 2.564, "bond_order": 0.14, "charge": -0.78, "hydrogen_bonds_accepted": 0, "angle_from_the_leaving_atom": 82}], "other_imaginary_modes_counted_as_real_per_cm": ["39i"]}, {"point": "intermediate 2", "what": "an adduct", "molecules": "Si₃H₁₆N₄OF⁺ + H₂PO₄⁻ + 2 H₂O", "free_energy_at_25_C_kJ_per_mol": {"ωB97M-V": -56.5, "PBE0-D3(BJ)": -54.5, "r²SCAN-D4": -64.0, "LC-ωPBE-D3(BJ)": -62.8, "ωB97M-V in C-PCM": -41.2}, "energy_without_thermal_terms_by_ωB97M-V_kJ_per_mol": -152.0, "centre": "Si2", "centre's_charge": 1.75, "centre's_neighbours": [{"atoms": "Si2–N6", "group": "NH(Si), which leaves", "length_ang": 1.811, "bond_order": 0.64, "charge": -1.16, "hydrogen_bonds_accepted": 1}, {"atoms": "Si2–N1", "group": "NH₃", "length_ang": 1.963, "bond_order": 0.45, "charge": -0.74, "hydrogen_bonds_accepted": 0, "angle_from_the_leaving_atom": 94}, {"atoms": "Si2–N3", "group": "NH₃", "length_ang": 1.971, "bond_order": 0.44, "charge": -0.74, "hydrogen_bonds_accepted": 0, "angle_from_the_leaving_atom": 92}, {"atoms": "Si2–N4", "group": "NH(Si)", "length_ang": 1.783, "bond_order": 0.66, "charge": -1.18, "hydrogen_bonds_accepted": 0, "angle_from_the_leaving_atom": 96}, {"atoms": "Si2–F8", "group": "F", "length_ang": 1.719, "bond_order": 0.48, "charge": -0.64, "hydrogen_bonds_accepted": 0, "angle_from_the_leaving_atom": 172}, {"atoms": "Si2–O15", "group": "OH₂", "length_ang": 1.884, "bond_order": 0.43, "charge": -0.71, "hydrogen_bonds_accepted": 0, "angle_from_the_leaving_atom": 89}]}, {"point": "saddle 3", "what": "Between the two ends of its descents, H30 moves from O15 to O12 and H31 moves from O13 to N6.", "unstable_mode_per_cm": "796i", "that_mode_mostly_changes": ["N6–H31", "O13–H31"], "free_energy_at_25_C_kJ_per_mol": {"ωB97M-V": -45.3, "PBE0-D3(BJ)": -49.0, "r²SCAN-D4": -61.1, "LC-ωPBE-D3(BJ)": -56.0, "ωB97M-V in C-PCM": -27.4}, "energy_without_thermal_terms_by_ωB97M-V_kJ_per_mol": -126.7, "centre": "Si2", "centre's_charge": 1.75, "centre's_neighbours": [{"atoms": "Si2–N6", "group": "NH(Si), which leaves", "length_ang": 1.862, "bond_order": 0.57, "charge": -1.07, "hydrogen_bonds_accepted": 1}, {"atoms": "Si2–N1", "group": "NH₃", "length_ang": 1.988, "bond_order": 0.44, "charge": -0.75, "hydrogen_bonds_accepted": 0, "angle_from_the_leaving_atom": 171}, {"atoms": "Si2–N3", "group": "NH₃", "length_ang": 2.005, "bond_order": 0.44, "charge": -0.75, "hydrogen_bonds_accepted": 0, "angle_from_the_leaving_atom": 88}, {"atoms": "Si2–N4", "group": "NH(Si)", "length_ang": 1.77, "bond_order": 0.68, "charge": -1.19, "hydrogen_bonds_accepted": 0, "angle_from_the_leaving_atom": 97}, {"atoms": "Si2–F8", "group": "F", "length_ang": 1.7, "bond_order": 0.49, "charge": -0.62, "hydrogen_bonds_accepted": 0, "angle_from_the_leaving_atom": 95}, {"atoms": "Si2–O15", "group": "OH₂", "length_ang": 1.829, "bond_order": 0.47, "charge": -0.73, "hydrogen_bonds_accepted": 0, "angle_from_the_leaving_atom": 91}], "other_changing_bonds": [{"atoms": "N6–H31", "length_ang": 1.367, "bond_order": 0.35}, {"atoms": "O12–H30", "length_ang": 1.467, "bond_order": 0.22}, {"atoms": "O13–H31", "length_ang": 1.158, "bond_order": 0.48}, {"atoms": "O15–H30", "length_ang": 1.044, "bond_order": 0.61}], "other_imaginary_modes_counted_as_real_per_cm": ["12i"]}, {"point": "intermediate 3", "what": "an adduct", "molecules": "Si₃H₁₆N₄OF⁺ + H₂PO₄⁻ + 2 H₂O", "free_energy_at_25_C_kJ_per_mol": {"ωB97M-V": -88.4, "PBE0-D3(BJ)": -84.3, "r²SCAN-D4": -91.4, "LC-ωPBE-D3(BJ)": -95.4, "ωB97M-V in C-PCM": -77.9}, "energy_without_thermal_terms_by_ωB97M-V_kJ_per_mol": -182.1, "centre": "Si2", "centre's_charge": 1.75, "centre's_neighbours": [{"atoms": "Si2–N6", "group": "NH₂(Si), which leaves", "length_ang": 1.971, "bond_order": 0.46, "charge": -0.93, "hydrogen_bonds_accepted": 0}, {"atoms": "Si2–N1", "group": "NH₃", "length_ang": 1.957, "bond_order": 0.47, "charge": -0.76, "hydrogen_bonds_accepted": 0, "angle_from_the_leaving_atom": 87}, {"atoms": "Si2–N3", "group": "NH₃", "length_ang": 1.985, "bond_order": 0.45, "charge": -0.76, "hydrogen_bonds_accepted": 0, "angle_from_the_leaving_atom": 86}, {"atoms": "Si2–N4", "group": "NH(Si)", "length_ang": 1.782, "bond_order": 0.68, "charge": -1.19, "hydrogen_bonds_accepted": 0, "angle_from_the_leaving_atom": 177}, {"atoms": "Si2–F8", "group": "F", "length_ang": 1.709, "bond_order": 0.48, "charge": -0.61, "hydrogen_bonds_accepted": 0, "angle_from_the_leaving_atom": 88}, {"atoms": "Si2–O15", "group": "OH", "length_ang": 1.748, "bond_order": 0.58, "charge": -0.87, "hydrogen_bonds_accepted": 1, "angle_from_the_leaving_atom": 86}]}, {"point": "saddle 4", "what": "Between the two ends of its descents, Si2–N6 breaks.", "unstable_mode_per_cm": "95i", "that_mode_mostly_changes": ["Si2–N6"], "free_energy_at_25_C_kJ_per_mol": {"ωB97M-V": -68.3, "PBE0-D3(BJ)": -61.4, "r²SCAN-D4": -71.6, "LC-ωPBE-D3(BJ)": -69.7, "ωB97M-V in C-PCM": -54.3}, "energy_without_thermal_terms_by_ωB97M-V_kJ_per_mol": -156.8, "centre": "Si2", "centre's_charge": 1.81, "centre's_neighbours": [{"atoms": "Si2–N6", "group": "NH₂(Si), which leaves", "length_ang": 2.755, "bond_order": 0.12, "charge": -1.0, "hydrogen_bonds_accepted": 0}, {"atoms": "Si2–N1", "group": "NH₃", "length_ang": 1.913, "bond_order": 0.5, "charge": -0.77, "hydrogen_bonds_accepted": 0, "angle_from_the_leaving_atom": 84}, {"atoms": "Si2–N3", "group": "NH₃", "length_ang": 1.905, "bond_order": 0.51, "charge": -0.77, "hydrogen_bonds_accepted": 0, "angle_from_the_leaving_atom": 71}, {"atoms": "Si2–N4", "group": "NH(Si)", "length_ang": 1.734, "bond_order": 0.75, "charge": -1.2, "hydrogen_bonds_accepted": 0, "angle_from_the_leaving_atom": 173}, {"atoms": "Si2–F8", "group": "F", "length_ang": 1.686, "bond_order": 0.52, "charge": -0.61, "hydrogen_bonds_accepted": 0, "angle_from_the_leaving_atom": 84}, {"atoms": "Si2–O15", "group": "OH", "length_ang": 1.701, "bond_order": 0.67, "charge": -0.85, "hydrogen_bonds_accepted": 1, "angle_from_the_leaving_atom": 77}]}, {"point": "the products' complex", "molecules": "Si₂H₁₁N₃OF⁺ + H₂PO₄⁻ + SiH₅N + 2 H₂O", "free_energy_at_25_C_kJ_per_mol": {"ωB97M-V": -107.1, "PBE0-D3(BJ)": -107.2, "r²SCAN-D4": -117.0, "LC-ωPBE-D3(BJ)": -111.5, "ωB97M-V in C-PCM": -93.9}, "energy_without_thermal_terms_by_ωB97M-V_kJ_per_mol": -189.0, "centre": "Si2", "centre's_charge": 1.84, "centre's_neighbours": [{"atoms": "Si2–N6", "group": "NH₂(Si), which leaves", "length_ang": 6.612, "bond_order": 0, "charge": -0.99, "hydrogen_bonds_accepted": 1}, {"atoms": "Si2–N1", "group": "NH₃", "length_ang": 1.929, "bond_order": 0.48, "charge": -0.79, "hydrogen_bonds_accepted": 0}, {"atoms": "Si2–N3", "group": "NH₃", "length_ang": 1.861, "bond_order": 0.53, "charge": -0.8, "hydrogen_bonds_accepted": 0}, {"atoms": "Si2–N4", "group": "NH(Si)", "length_ang": 1.71, "bond_order": 0.83, "charge": -1.18, "hydrogen_bonds_accepted": 0}, {"atoms": "Si2–F8", "group": "F", "length_ang": 1.704, "bond_order": 0.5, "charge": -0.63, "hydrogen_bonds_accepted": 0}, {"atoms": "Si2–O15", "group": "OH", "length_ang": 1.674, "bond_order": 0.71, "charge": -0.86, "hydrogen_bonds_accepted": 1}]}], "ways_into_side_wells": [{"from": "intermediate 1", "to": "an adduct", "point": "saddle 5", "what": "Between the two ends of its descents, Si2–O12 forms.", "unstable_mode_per_cm": "30i", "that_mode_mostly_changes": ["Si2–O12"], "free_energy_at_25_C_kJ_per_mol": {"ωB97M-V": -39.4, "PBE0-D3(BJ)": -31.3, "r²SCAN-D4": -38.7, "LC-ωPBE-D3(BJ)": -39.7, "ωB97M-V in C-PCM": -28.6}, "energy_without_thermal_terms_by_ωB97M-V_kJ_per_mol": -120.5, "centre": "Si2", "centre's_charge": 1.79, "centre's_neighbours": [{"atoms": "Si2–N6", "group": "NH(Si), which leaves", "length_ang": 1.742, "bond_order": 0.77, "charge": -1.18, "hydrogen_bonds_accepted": 0}, {"atoms": "Si2–N1", "group": "NH₃", "length_ang": 1.931, "bond_order": 0.48, "charge": -0.76, "hydrogen_bonds_accepted": 0, "angle_from_the_leaving_atom": 91}, {"atoms": "Si2–N3", "group": "NH₃", "length_ang": 1.929, "bond_order": 0.48, "charge": -0.75, "hydrogen_bonds_accepted": 0, "angle_from_the_leaving_atom": 91}, {"atoms": "Si2–N4", "group": "NH(Si)", "length_ang": 1.724, "bond_order": 0.75, "charge": -1.2, "hydrogen_bonds_accepted": 0, "angle_from_the_leaving_atom": 109}, {"atoms": "Si2–F8", "group": "F", "length_ang": 1.695, "bond_order": 0.52, "charge": -0.59, "hydrogen_bonds_accepted": 1, "angle_from_the_leaving_atom": 151}, {"atoms": "Si2–O12", "group": "O(P)", "length_ang": 2.92, "bond_order": 0.06, "charge": -1.07, "hydrogen_bonds_accepted": 0, "angle_from_the_leaving_atom": 78}]}, {"from": "an adduct", "to": "an adduct", "point": "saddle 6", "what": "Between the two ends of its descents, H31 moves from O15 to N4 and H36 moves from O12 to O15.", "unstable_mode_per_cm": "932i", "that_mode_mostly_changes": ["O12–H36", "O15–H36", "N4–H31"], "free_energy_at_25_C_kJ_per_mol": {"ωB97M-V": -67.4, "PBE0-D3(BJ)": -74.5, "r²SCAN-D4": -84.8, "LC-ωPBE-D3(BJ)": -80.5, "ωB97M-V in C-PCM": -57.2}, "energy_without_thermal_terms_by_ωB97M-V_kJ_per_mol": -151.8, "centre": "Si2", "centre's_charge": 1.75, "centre's_neighbours": [{"atoms": "Si2–N6", "group": "NH(Si), which leaves", "length_ang": 1.789, "bond_order": 0.65, "charge": -1.18, "hydrogen_bonds_accepted": 0}, {"atoms": "Si2–N1", "group": "NH₃", "length_ang": 1.982, "bond_order": 0.45, "charge": -0.75, "hydrogen_bonds_accepted": 0, "angle_from_the_leaving_atom": 173}, {"atoms": "Si2–N3", "group": "NH₃", "length_ang": 2.008, "bond_order": 0.42, "charge": -0.74, "hydrogen_bonds_accepted": 0, "angle_from_the_leaving_atom": 90}, {"atoms": "Si2–N4", "group": "NH(Si)", "length_ang": 1.861, "bond_order": 0.58, "charge": -1.1, "hydrogen_bonds_accepted": 1, "angle_from_the_leaving_atom": 97}, {"atoms": "Si2–F8", "group": "F", "length_ang": 1.717, "bond_order": 0.48, "charge": -0.64, "hydrogen_bonds_accepted": 0, "angle_from_the_leaving_atom": 91}, {"atoms": "Si2–O9", "group": "O(P)", "length_ang": 1.772, "bond_order": 0.52, "charge": -0.99, "hydrogen_bonds_accepted": 0, "angle_from_the_leaving_atom": 92}], "other_changing_bonds": [{"atoms": "N4–H31", "length_ang": 1.479, "bond_order": 0.29}, {"atoms": "O12–H36", "length_ang": 1.212, "bond_order": 0.42}, {"atoms": "O15–H31", "length_ang": 1.101, "bond_order": 0.56}, {"atoms": "O15–H36", "length_ang": 1.207, "bond_order": 0.42}]}], "net_reaction": {"about": "That bond's reaction with the neutral reagent, between separate molecules in the continuum with no explicit water, each at 1 mol/L but for water, which is pure. Against eight measured equilibria, ωB97M-V's net reactions are 28 kJ/mol (109%) too favourable for the four in which HF replaces a borate's OH, and 6 (47%) off on average for the rest. Against the NBS tables (Wagman et al., J. Phys. Chem. Ref. Data 11, Suppl. 2, 1982), ωB97M-V in SMD hydrates a lone HF 14 kJ/mol (43%) too weakly, and a water 4 kJ/mol (16%) too strongly, which by itself makes the side with HF too high.", "smiles": "F + N[Si](N)(N[SiH3])N[SiH3] >> N[SiH3] + N[Si](N)(F)N[SiH3]", "free_energy_at_25_C_kJ_per_mol": {"ωB97M-V": -82.1, "PBE0-D3(BJ)": -77.0, "r²SCAN-D4": -86.6, "LC-ωPBE-D3(BJ)": -76.7, "CCSD(T)": -80.0, "ωB97M-V in C-PCM": -83.5}, "energy_without_thermal_terms_by_ωB97M-V_kJ_per_mol": -72.4}, "other_saddles_or_held_points": {"about": "These are the structures' own B3LYP-D4 energies, with no thermal terms, above the reactants' complex. None is on the paths above.", "list": [{"between": ["an adduct", "an adduct"], "is_a_saddle": true, "energy_kJ_per_mol": -13.0, "changing_bonds_ang": ["O–H 1.62", "O–H 1.26", "O–H 1.17"]}, {"between": ["intermediate 2", "an adduct"], "is_a_saddle": true, "energy_kJ_per_mol": -1.4, "changing_bonds_ang": ["N–H 1.35", "O–H 1.17"]}, {"between": ["an adduct", "an adduct"], "is_a_saddle": true, "energy_kJ_per_mol": 4.0, "changing_bonds_ang": ["Si–O 3.03"]}, {"between": ["an adduct", "an adduct"], "is_a_saddle": true, "energy_kJ_per_mol": 5.5, "changing_bonds_ang": ["Si–F 2.68", "O–H 1.02"]}, {"between": ["intermediate 3", "an adduct"], "is_a_saddle": true, "energy_kJ_per_mol": 8.1, "changing_bonds_ang": ["Si–O 2.64"]}, {"between": ["an adduct", "an adduct"], "is_a_saddle": true, "energy_kJ_per_mol": 9.5, "changing_bonds_ang": ["Si–O 2.88"]}, {"between": ["an adduct", "an adduct"], "is_a_saddle": true, "energy_kJ_per_mol": 15.5, "changing_bonds_ang": ["N–H 3.89"]}, {"between": ["intermediate 1", "an adduct"], "is_a_saddle": true, "energy_kJ_per_mol": 22.9, "changing_bonds_ang": ["N–H 4.06"]}, {"between": ["the reactants' complex", "an adduct"], "is_a_saddle": true, "energy_kJ_per_mol": 43.4, "changing_bonds_ang": ["Si–F 2.31", "F–H 1.39", "O–H 1.05"]}, {"between": ["the reactants' complex", "an adduct"], "is_a_saddle": true, "energy_kJ_per_mol": 48.7, "changing_bonds_ang": ["N–H 1.61", "Si–O 2.39", "O–H 1.03"]}]}, "starts_in_the_search": 8740, "doubts": ["Some of these results are doubtful; see the notes after them."], "series": ["Si(NH₂)–NHSiH₃, with NH₂ or NHSiH₃ on the centre, in which what changes is the number of NHSiH₃ groups on the centre", "Si(NHSiH₃)(NH₂)₂–NHSiH₃ with each etchant"], "structures_ang": {"the separate cluster": ["N -2.078 -1.458 -0.126", "Si -0.740 -0.382 -0.084", "N -0.831 1.268 -0.572", "N 0.408 -1.050 -1.188", "Si 1.712 -0.251 -1.990", "N -0.308 -0.267 1.584", "Si 0.581 0.983 2.375", "H -2.837 -1.350 0.543", "H -2.434 -1.792 -1.020", "H -0.946 1.498 -1.558", "H -1.343 1.936 0.000", "H 0.391 -2.064 -1.290", "H 2.580 0.507 -1.050", "H 2.537 -1.284 -2.667", "H 1.243 0.717 -3.017", "H -0.499 -1.092 2.153", "H 1.868 1.288 1.695", "H -0.177 2.261 2.452", "H 0.874 0.532 3.760"], "the reactants' complex": ["N 1.000 0.602 0.128", "Si -0.350 -0.059 1.128", "N -1.064 -1.232 -0.045", "N 0.187 -0.968 2.439", "Si 0.596 -0.490 4.069", "N -1.360 1.225 1.496", "Si -2.556 1.417 2.747", "F 0.281 1.976 -2.056", "O 1.020 -1.463 -3.626", "P 2.375 -0.797 -3.015", "O 2.201 0.769 -3.244", "O 2.306 -1.126 -1.542", "O 3.565 -1.241 -3.796", "O 0.850 -3.173 -0.590", "O -1.342 3.370 -0.501", "O -1.277 -0.122 -2.571", "H 1.672 1.129 0.701", "H 0.677 1.254 -0.640", "H -1.963 -1.606 0.283", "H -1.232 -0.803 -1.002", "H 0.374 -1.954 2.233", "H -0.230 -1.231 5.052", "H 0.333 0.962 4.177", "H 2.027 -0.767 4.345", "H -1.350 2.004 0.808", "H -2.257 2.607 3.580", "H -2.532 0.200 3.591", "H -3.905 1.586 2.154", "H -0.422 -2.056 -0.211", "H 0.999 -1.470 -4.598", "H 1.436 1.228 -2.774", "H 1.552 -0.129 -0.406", "H 1.474 -2.497 -0.964", "H 1.297 -3.532 0.192", "H -0.764 2.914 -1.162", "H -2.213 3.422 -0.921", "H -0.795 0.730 -2.433", "H -0.611 -0.679 -3.022"], "saddle 1": ["N -0.179 0.847 0.798", "Si 1.115 -0.426 0.768", "N 0.468 -1.830 -0.194", "N 1.123 -0.972 2.383", "Si 2.236 -2.042 3.187", "N 2.672 0.013 0.307", "Si 3.422 0.331 -1.241", "F 0.853 0.315 -1.601", "O -3.839 0.498 -2.758", "P -2.510 0.914 -1.963", "O -1.389 0.078 -2.719", "O -2.330 2.389 -2.141", "O -2.597 0.428 -0.524", "O -2.255 -2.152 0.136", "O 0.295 2.917 -1.202", "O -3.404 2.186 1.437", "H -0.402 1.149 1.755", "H -1.093 0.566 0.352", "H -0.566 -2.003 -0.024", "H 0.587 -1.671 -1.202", "H 0.345 -0.663 2.970", "H 1.485 -2.927 4.107", "H 3.262 -1.306 3.969", "H 2.924 -2.842 2.145", "H 3.316 0.112 1.094", "H 3.209 -0.751 -2.225", "H 4.875 0.341 -0.911", "H 3.118 1.656 -1.823", "H 0.951 -2.704 0.049", "H -4.100 -0.431 -2.640", "H -0.468 0.157 -2.295", "H 0.093 1.701 0.265", "H -2.490 -1.216 -0.101", "H -2.535 -2.262 1.057", "H 0.669 2.079 -1.550", "H -0.634 2.892 -1.524", "H -3.148 1.576 0.706", "H -3.081 3.053 1.150"], "intermediate 1": ["N 1.591 -0.260 0.040", "Si 0.135 -1.053 1.078", "N -0.782 0.547 0.825", "N 1.099 -1.128 2.494", "Si 0.602 -1.675 4.065", "N -0.068 -2.286 -0.138", "Si -1.063 -3.709 0.096", "F -1.244 -1.633 1.919", "O -1.204 0.517 -4.354", "P -0.803 0.237 -2.945", "O -1.117 -1.301 -2.630", "O 0.623 0.551 -2.540", "O -1.796 0.957 -1.898", "O -1.509 3.582 -1.800", "O 1.170 2.623 0.958", "O 1.157 3.041 -1.737", "H 1.969 0.588 0.478", "H 2.378 -0.910 -0.064", "H -0.165 1.382 0.940", "H -1.552 0.637 1.494", "H 1.227 2.891 0.008", "H 0.149 -3.088 4.069", "H -0.486 -0.846 4.642", "H 1.791 -1.563 4.948", "H -1.800 4.041 -2.603", "H -0.779 -4.429 1.361", "H -2.501 -3.365 0.044", "H -0.750 -4.617 -1.036", "H -1.206 0.637 -0.120", "H 1.293 0.011 -0.921", "H 2.075 -0.840 2.434", "H 0.967 3.434 1.446", "H -0.521 3.578 -1.841", "H -1.740 1.962 -1.902", "H 0.755 -2.476 -0.714", "H 1.029 2.118 -2.096", "H 1.867 3.445 -2.258", "H -0.792 -1.599 -1.741"], "saddle 2": ["N -1.364 -0.843 -0.157", "Si 0.099 -0.701 -1.402", "N 1.290 -0.007 -2.777", "N 0.455 -2.390 -1.593", "Si 1.534 -3.290 -0.600", "N 1.184 -0.206 -0.118", "Si 2.727 0.554 -0.017", "F -1.090 -0.511 -2.572", "O -0.177 2.961 1.130", "P -0.998 2.091 2.034", "O -1.502 2.940 3.312", "O -0.022 0.981 2.647", "O -2.235 1.441 1.476", "O -3.215 2.064 -0.983", "O -0.450 1.803 -1.418", "O -0.799 -1.574 2.699", "H -1.719 0.055 0.212", "H -2.157 -1.316 -0.597", "H 1.248 1.016 -2.833", "H 2.272 -0.278 -2.665", "H -0.053 -2.911 -2.306", "H 2.946 -2.835 -0.694", "H 1.169 -3.261 0.843", "H 1.484 -4.707 -1.053", "H -0.046 -2.162 2.871", "H 2.698 2.022 -0.271", "H 3.659 -0.027 -1.018", "H 3.271 0.336 1.345", "H -0.402 0.065 2.755", "H -0.225 2.213 -0.552", "H 0.749 -0.201 0.804", "H -1.121 -1.385 0.684", "H -2.938 1.928 -0.042", "H -3.552 2.971 -1.021", "H -1.493 -1.864 3.312", "H -1.423 1.921 -1.472", "H 1.001 -0.361 -3.694", "H -0.803 3.470 3.731"], "intermediate 2": ["N -0.871 -1.153 0.695", "Si 0.134 -0.629 -0.907", "N 0.862 0.016 -2.622", "N 0.927 -2.221 -1.035", "Si 0.491 -3.504 -2.087", "N 1.466 0.156 0.036", "Si 3.127 -0.342 -0.033", "F -1.217 -1.160 -1.826", "O -0.618 2.723 1.039", "P -1.706 2.523 2.068", "O -1.649 3.726 3.140", "O -1.405 1.193 2.895", "O -3.128 2.464 1.601", "O -3.423 1.050 -0.697", "O -0.800 1.006 -0.865", "O 1.051 0.301 2.850", "H -1.656 -1.757 0.437", "H -0.284 -1.695 1.334", "H 0.968 1.034 -2.637", "H 1.782 -0.384 -2.820", "H 1.474 -2.525 -0.231", "H 0.428 -3.039 -3.499", "H 1.526 -4.570 -1.993", "H -0.820 -4.156 -1.796", "H 1.214 0.211 1.872", "H 3.329 -1.630 0.675", "H 3.935 0.700 0.652", "H 3.668 -0.499 -1.412", "H -0.434 0.915 2.930", "H -0.643 1.682 -0.117", "H 1.406 1.176 0.055", "H -1.259 -0.381 1.246", "H -3.407 1.594 0.135", "H -3.882 1.595 -1.354", "H 1.714 0.936 3.160", "H -1.802 0.953 -0.945", "H 0.258 -0.227 -3.412", "H -0.756 3.921 3.470"], "saddle 3": ["N -1.701 -2.329 -0.483", "Si -0.905 -0.516 -0.655", "N -2.387 0.004 0.591", "N 0.309 -1.117 -1.794", "Si 0.141 -1.422 -3.469", "N -0.282 1.236 -0.551", "Si -0.845 2.451 -1.693", "F -2.022 -0.189 -1.895", "O 4.490 0.764 0.177", "P 3.050 1.025 0.490", "O 2.920 2.367 1.401", "O 2.334 -0.024 1.342", "O 2.228 1.301 -0.808", "O 1.282 0.526 3.792", "O 0.090 -1.002 0.800", "O -0.960 -0.826 3.172", "H -0.966 -3.022 -0.645", "H -2.419 -2.492 -1.197", "H -2.623 0.995 0.487", "H -3.258 -0.501 0.400", "H 1.252 -1.233 -1.430", "H -0.093 -0.217 -4.314", "H -0.985 -2.352 -3.765", "H 1.397 -2.058 -3.953", "H -0.358 1.610 0.402", "H -2.308 2.684 -1.610", "H -0.477 2.044 -3.064", "H -0.158 3.725 -1.362", "H -1.047 -1.656 3.666", "H 1.036 -0.586 0.955", "H 1.077 1.247 -0.699", "H -2.128 -2.564 0.420", "H 1.867 0.166 4.475", "H 1.749 0.359 2.933", "H -0.172 -0.355 3.556", "H -0.341 -1.030 1.712", "H -2.179 -0.139 1.588", "H 3.396 3.127 1.027"], "intermediate 3": ["N -1.174 -0.910 -0.132", "Si 0.736 -0.771 -0.535", "N 0.211 -0.266 -2.382", "N 0.855 -2.491 -0.987", "Si 2.213 -3.277 -1.676", "N 0.586 1.151 -0.125", "Si 2.104 2.090 0.077", "F 2.353 -0.485 -1.007", "O 0.401 0.236 3.352", "P -1.108 0.745 3.298", "O -2.011 -0.588 3.492", "O -1.327 1.696 4.426", "O -1.420 1.185 1.886", "O -1.482 2.111 -1.999", "O 1.106 -0.967 1.163", "O -3.176 2.212 0.137", "H -1.380 -1.827 0.276", "H -1.455 -0.217 0.584", "H -0.208 -1.071 -2.855", "H -0.447 0.523 -2.469", "H 0.057 -3.097 -0.808", "H 2.628 -2.701 -2.987", "H 3.429 -3.264 -0.814", "H 1.851 -4.702 -1.908", "H -0.006 1.630 -0.829", "H 1.706 3.404 0.635", "H 2.719 2.284 -1.250", "H 3.000 1.402 1.022", "H -2.608 1.831 0.854", "H 0.689 -0.248 2.508", "H 0.011 1.245 0.736", "H -1.813 -0.799 -0.924", "H -1.406 3.001 -2.372", "H -2.146 2.181 -1.265", "H -3.926 1.604 0.056", "H 1.371 -1.878 1.354", "H 1.043 -0.019 -2.924", "H -1.974 -0.955 4.391"], "saddle 4": ["N -1.156 -1.000 -0.119", "Si 0.667 -1.099 -0.691", "N 0.201 0.006 -2.171", "N 0.550 -2.678 -1.396", "Si 1.789 -3.533 -2.240", "N 0.775 1.533 0.113", "Si 2.387 1.980 0.595", "F 2.277 -0.838 -1.118", "O 0.325 -0.035 3.216", "P -1.156 0.559 3.301", "O -2.074 -0.678 3.805", "O -1.203 1.578 4.385", "O -1.595 0.936 1.904", "O -2.137 1.620 -1.896", "O 1.057 -1.221 0.960", "O -2.316 3.046 0.438", "H -1.394 -1.856 0.394", "H -1.343 -0.224 0.553", "H -0.009 -0.596 -2.976", "H -0.621 0.634 -2.047", "H -0.306 -3.208 -1.244", "H 2.259 -2.798 -3.444", "H 2.989 -3.811 -1.406", "H 1.219 -4.833 -2.676", "H 0.373 2.170 -0.577", "H 2.446 3.230 1.404", "H 3.182 2.196 -0.638", "H 2.988 0.896 1.403", "H -3.222 3.308 0.656", "H 0.545 -0.487 2.350", "H 0.089 1.452 0.871", "H -1.842 -0.922 -0.877", "H -2.229 2.245 -2.630", "H -2.223 2.171 -1.077", "H -2.090 2.321 1.077", "H 2.010 -1.292 1.117", "H 0.988 0.598 -2.451", "H -2.202 -1.367 3.132"], "the products' complex": ["N -0.574 0.094 -1.563", "Si 1.081 -0.895 -1.618", "N 2.003 0.721 -1.616", "N 0.689 -1.618 -3.117", "Si 1.678 -2.706 -4.045", "N -3.884 1.652 1.928", "Si -4.162 0.130 1.100", "F 2.600 -1.666 -1.579", "O -0.596 -0.245 1.949", "P -0.293 1.334 1.962", "O -1.407 1.866 2.957", "O 1.050 1.593 2.608", "O -0.475 1.883 0.572", "O 2.024 -0.269 4.353", "O 0.691 -1.449 -0.088", "O 3.103 1.114 0.914", "H -1.375 -0.532 -1.429", "H 3.712 1.866 0.952", "H 1.462 1.553 -1.878", "H 2.409 0.913 -0.658", "H -0.220 -1.413 -3.531", "H 1.984 -3.965 -3.320", "H 0.901 -3.045 -5.265", "H 2.962 -2.091 -4.460", "H -4.494 1.810 2.736", "H -5.553 -0.014 0.594", "H -3.891 -0.962 2.063", "H -3.229 0.063 -0.046", "H -0.600 0.780 -0.770", "H -0.139 -0.719 1.205", "H -3.961 2.478 1.328", "H -0.761 0.621 -2.423", "H 1.646 0.395 3.725", "H 1.439 -1.036 4.272", "H 2.376 1.330 1.557", "H 1.352 -2.036 0.310", "H 2.807 0.680 -2.253", "H -2.355 1.787 2.577"], "saddle 5": ["N 1.039 -0.025 0.781", "Si 0.437 -0.629 -0.952", "N -0.848 -0.993 -2.343", "N 1.701 -1.725 -1.369", "Si 1.925 -3.352 -0.843", "N 0.806 0.928 -1.639", "Si -0.079 2.231 -2.341", "F -0.557 -1.655 -0.041", "O -3.259 2.667 0.601", "P -2.328 1.367 0.799", "O -3.302 0.415 1.642", "O -2.075 0.809 -0.564", "O -1.119 1.716 1.635", "O -1.852 -1.663 2.470", "O 3.439 1.482 -0.062", "O -0.512 0.310 3.868", "H 0.351 0.642 1.176", "H 1.939 0.471 0.702", "H -1.708 -0.466 -2.145", "H -1.099 -1.985 -2.370", "H -1.036 0.607 4.626", "H 1.936 -3.447 0.641", "H 3.227 -3.832 -1.368", "H 0.859 -4.274 -1.324", "H 3.715 2.294 0.390", "H -1.170 1.739 -3.213", "H -0.638 3.211 -1.373", "H 0.875 2.998 -3.193", "H -0.768 0.910 3.120", "H -3.420 3.163 1.421", "H -0.522 -0.736 -3.278", "H 1.155 -0.782 1.459", "H -2.833 -0.413 1.966", "H -1.321 -1.780 1.660", "H 4.265 1.010 -0.248", "H 1.708 1.267 -1.285", "H 2.365 -1.385 -2.063", "H -1.295 -1.096 3.056"], "saddle 6": ["N -1.655 -0.050 1.348", "Si 0.146 -0.592 0.723", "N 0.687 1.218 1.400", "N -0.582 -2.206 0.148", "Si 0.472 -3.295 -0.730", "N 1.847 -0.950 0.300", "Si 3.100 -1.429 1.365", "F 0.380 -1.167 2.323", "O -0.134 0.179 -0.848", "P -1.131 1.025 -1.685", "O -0.251 1.923 -2.647", "O -1.901 0.088 -2.632", "O -2.020 1.858 -0.796", "O -0.876 3.807 0.626", "O -2.611 -1.869 -1.408", "O 1.089 3.714 -1.262", "H -2.334 -0.814 1.295", "H -1.642 0.251 2.326", "H 1.417 1.584 0.785", "H 1.100 1.146 2.333", "H -1.008 -2.705 0.935", "H 0.974 -2.647 -1.961", "H -0.379 -4.445 -1.157", "H 1.593 -3.878 0.044", "H -1.430 4.600 0.677", "H 2.841 -2.729 2.038", "H 4.356 -1.569 0.576", "H 3.383 -0.450 2.458", "H -0.028 1.952 1.451", "H -2.037 0.726 0.785", "H -1.752 -2.043 -0.742", "H -2.714 -2.648 -1.977", "H 0.454 3.849 -0.513", "H -1.400 3.139 0.107", "H 2.159 -0.590 -0.599", "H -2.290 -0.915 -2.075", "H 1.877 3.316 -0.860", "H 0.297 2.615 -2.154"]}, "notes_on_the_results": {"doubts": ["For saddle 5: the surface is so flat that the vibrations don't confirm it as a saddle."]}, "run_times": ["search by a learned potential (OrbMol-v2) plus a model of solvation (38 atoms): 1,784 s on 32 vCPUs (AMD EPYC).", "convergence of saddles, with the descents to their ends, by B3LYP-D4 in C-PCM water, in PySCF, 18 runs (38 atoms): 738 to 5,216 s each on 16 vCPUs (AMD EPYC, Intel Xeon).", "relaxation of the lowest candidates by B3LYP-D4 in C-PCM water, in PySCF, 5 runs (38 atoms): 836 to 2,680 s each on 16 vCPUs (AMD EPYC, Intel Xeon).", "vibrations by B3LYP-D4 in C-PCM water, in PySCF, 22 runs (38 atoms): 750 to 1,943 s each on 32 vCPUs (AMD EPYC, Intel Xeon).", "def2-TZVPD single points in PySCF, in four functionals in SMD water, and in ωB97M-V also in C-PCM and a vacuum, 16 runs (38 atoms): 1,469 to 2,222 s each on 8 vCPUs (AMD EPYC, Intel Xeon).", "search by a learned potential (OrbMol-v2) plus a model of solvation, 4 runs (14 to 19 atoms): 185 to 689 s each on 16 vCPUs (AMD EPYC, Intel Xeon).", "relaxation of the lowest candidates by B3LYP-D4 in C-PCM water, in PySCF, 3 runs (19 atoms): 194 to 320 s each on 8 vCPUs (AMD EPYC, Intel Xeon).", "vibrations by B3LYP-D4 in C-PCM water, in PySCF, 4 runs (14 to 19 atoms): 147 to 307 s each on 16 vCPUs (AMD EPYC, Intel Xeon).", "def2-TZVPD single points in PySCF, in four functionals in SMD water, and in ωB97M-V also in C-PCM and a vacuum, 6 runs (2 to 19 atoms): 11 to 429 s each on 4 vCPUs (AMD EPYC).", "search by a learned potential (OrbMol-v2) plus a model of solvation, 2 runs (2 to 7 atoms): 11 to 22 s each on 4 vCPUs (AMD EPYC).", "relaxation of the lowest candidates by B3LYP-D4 in C-PCM water, in PySCF, 3 runs (2 to 14 atoms): 12 to 169 s each on 4 vCPUs (AMD EPYC).", "vibrations by B3LYP-D4 in C-PCM water, in PySCF, 2 runs (2 to 7 atoms): 7 to 32 s each on 4 vCPUs (AMD EPYC)."]}